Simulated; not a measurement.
{"formula": "NbMnSn4", "space_group": "P6_222", "property": "plasma frequency and Fermi velocity", "method": {"name": "r²SCAN", "program": "The DFT code and BoltzTraP2 26.3.1", "known_error": "In our tests on 28 metals, its plasma frequencies missed the measured ones by 13% in the median and were mostly too high, most of all in the magnets Fe and FeSn, at 1.7 and 2.6 times the measured."}, "notes": ["BoltzTraP2 interpolated the bands from 714 irreducible k-points. The sums over the Fermi surface are at 300 K, without spin–orbit coupling. The plasma frequency is Drude's, unscreened. All electrons are taken to have one mean free path λ, which isn't calculated. Correlations that make electrons heavier are left out.", "These are the figures of the magnetic order that is given, and can change much with that order.", "The remaining notes are on the crystal's structure and ground state.", "r²SCAN puts grey tin, the reference for Sn, about 0.1 eV per atom too far below white tin, the metal (against the real difference in Mehl et al., arXiv:2010.07168). So a metal's formation energy can be about 0.1 eV too high for each Sn atom, as our fit to measured intermetallics also finds, with a wide scatter. That changes its energy above the hull only where elemental Sn is a competing phase.", "A non-collinear magnetic order, of which none was calculated, may be lower.", "r²SCAN can give a metal moments that are too large, or that the real one lacks, and can choose the wrong order."], "structure": {"cell": {"a": 5.7, "c": 14.068}, "sites": [["Nb", "3c", 0.5, 0, 0], ["Mn", "3a", 0, 0, 0], ["Sn", "6f", 0.5, 0, 0.388], ["Sn", "6j", 0.1704, 0.3408, 0.5]], "relaxed_in": "r²SCAN", "starting_structure": "a guess, made by putting other elements into another crystal's structure, and relaxing or resizing it with learned potentials"}, "values": {"plasma_frequency_eV": 3.07, "rms_fermi_velocity_1e5_m_per_s": 4.01, "resistivity_times_mean_free_path_1e-16_ohm_m2": 23.4, "lowest_plasma_frequency_eV": 2.11, "highest_plasma_frequency_eV": 3.45, "resistivity_times_mean_free_path_along_best_axis_1e-16_ohm_m2": 18.9, "resistivity_times_mean_free_path_along_worst_axis_1e-16_ohm_m2": 44.6, "spin_polarisation_of_current_percent": -2}, "ground_state": {"method": "r²SCAN", "program": "dft", "energy_above_hull_meV_per_atom": 16, "magnetic_order": "ferromagnetic"}, "notes_on_the_results": {"notes": ["The plasma frequency is 3.45 eV in the ab plane and 2.11 along c, with a root mean square of 3.07.", "The resistivity times λ is 18.9 × 10⁻¹⁶ Ω m² in the ab plane and 44.6 along c, with a harmonic mean of 23.4.", "The mean plasma frequency is 2.15 eV for the majority spin and 2.19 eV for the minority spin, which add in squares. In these sums the two spins have 0.20 and 0.30 states per eV and atom, with root-mean-square velocities of 4.44 and 3.69 × 10⁵ m/s. With one relaxation time, the current's spin polarisation is 2%, in favour of the minority spin."]}, "run_times": {"this_property": ["r²SCAN single point with band energies, 10 runs (18 atoms, 324 k-points, spin-polarised): from 52 s (bands at 30 k-points) to 4.4 min (bands at 320 k-points) on 16 vCPUs (AMD EPYC), summing to 26 min.", "BoltzTraP2, band interpolation and Boltzmann transport, 5 runs (18 atoms, 18 bands): from 4 s (30 irreducible k-points) to 13 s (714 irreducible k-points) on 4 vCPUs (Intel Xeon), summing to 33 s.", "Together these used 6.8 vCPU-hours."]}}